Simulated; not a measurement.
{"formula": "Cu2GeS3", "space_group": "Imm2", "property": "point defect", "of": {"defect": "interstitial Ge"}, "method": {"name": "r²SCAN supercell at one k-point, searched from several starting structures in PBEsol, corrected for its size, and set against HSE06's band edges", "program": "VASP 6.6.1, with our DFT code for the band edges and the permittivity, and pydefect 0.10.1 for the correction", "known_error": "This sort of defect wasn't checked systematically, but donors' levels deeper than 0.1 eV were 0.4 eV from measured ones on average, and anion vacancies' 0.6 eV; formation energies were 0.5 eV off for Schottky and Frenkel pairs, nearly all in halides, and a like calculation of neutral oxygen vacancies was 0.8 eV off; those tests had no host whose gap r²SCAN closes."}, "notes": ["Charges from +4 to 0 were calculated, in a supercell of 54 atoms whose images lie 11.1 Å apart. There, at one mean-value k-point, away from Γ, VASP relaxed 18 defect structures with PBEsol, and then, with r²SCAN, the best at each charge that the defect held. A relaxation stops, often at its first step in the second functional, once it is predicted to gain under 4 meV more in the first or 8 meV in the second, and that gain is counted. One that runs out of steps may have up to 50 meV left. The size correction (after Kumagai and Oba) uses a static permittivity of 9.1 to 12.6 by axis, from our DFT code's perturbation theory with r²SCAN. That functional gives this crystal next to no gap, so the permittivity is a rough one, from a coarse k-mesh that avoids the points of high symmetry, and with the response to a field in HSE06.", "The remaining notes are on the crystal's structure and ground state.", "r²SCAN puts Cu's and Ag's filled d levels too high, so such a compound's gap is typically 0.6 to 1.1 eV too narrow, and can close."], "caution": "Some of these results are doubtful; see the notes after them.", "structure": {"cell": {"a": 3.748, "b": 11.105, "c": 5.277}, "sites": [["Cu", "4d", 0, 0.3334, 0], ["Ge", "2a", 0, 0, 0.0304], ["S", "2b", 0, 0.5, 0.2591], ["S", "4d", 0, 0.1678, 0.2562]], "relaxed_in": "r²SCAN", "starting_structure": "a calculated one from the Materials Project"}, "values": {"host_band_gap_eV": 0.65, "stable_charges": [2, 0], "further_charges_may_be_stable": true, "transition_levels": [{"charges": "+2/0", "above_valence_band_eV": 0.21, "below_conduction_band_eV": 0.44}], "formation_energy_with_fermi_level_at_valence_band_top_eV": {"+2": 2.26, "+1": 2.51, "0": 2.67}, "formation_energy_with_fermi_level_in_mid_gap_eV": 2.67, "growth_for_these_energies": {"favours_the_defect": "most", "chemical_potentials_from_elements_at_0_K_eV": {"Ge": 0.0}, "in_equilibrium_with": ["the phases into which the crystal would decompose, in its place", "elemental Ge"]}, "capture_of_a_carrier": {"charge_before": 2, "captures": "electron", "zero_phonon_line_eV": 0.39, "relaxation_energy_eV": 0.21, "mean_phonon_energy_meV": 24, "huang_rhys_factor": 8.7, "classical_barrier_to_nonradiative_capture_eV": 0.04, "emission_peak_if_radiative_eV": null, "emission_width_at_300_K_eV": null}}, "ground_state": {"method": "r²SCAN", "program": "our DFT code", "energy_above_hull_meV_per_atom": 11, "magnetic_order": "none"}, "notes_on_the_results": {"notes": ["Aligned by the mean electrostatic potential, HSE06's valence-band top lies 0.62 eV below r²SCAN's, and its conduction-band bottom 0.04 eV above r²SCAN's, whose bands overlap by 0.02 eV with the supercell's settings. Since its bands meet or nearly do, r²SCAN's edges needn't be the same states as HSE06's, so whatever rests on them is rough. Unless it is said below, a deep level stays put while those edges move, so its depth changes by that edge's shift.", "The level (+2/0) takes more than one electron at once, but there the charge +1 lies 0.05 eV higher, so near that a negative U isn't shown.", "At a charge of +2, it has 3 Cu at 2.39 Å, 3 S at 2.56 to 2.60 Å and 1 Ge at 2.65 Å. At a charge of 0, it has 3 S at 2.24 to 2.72 Å, 2 Cu at 2.55 to 2.73 Å and 1 Ge at 2.68 Å, and one Ge atom has moved 1.7 Å away from it.", "These energies put the crystal 11 meV per atom above its competing phases of other formulas, which is within the functional's error, so it is taken as level with them, which narrows the chemical potentials' range or fixes them.", "At a charge of +2 the defect can capture an electron from the conduction-band bottom, which frees 0.39 eV. The atoms then move, by 2.1 amu^½ Å in mass-weighted distance, and give 0.21 eV to phonons, so the emission peaks at 0.19 eV. Of that relaxation, 0.07 eV is the correction for the cell's size, mostly for the ions' polarisation beyond it. The motion and its forces are only those within the cell. By the forces that set off that motion, the phonons' mean energy is 24 meV, and so the Huang–Rhys factor is 8.7. That makes the band 0.16 eV wide at half its height in the cold, and 0.25 eV at 300 K. The two states' parabolas cross 0.04 eV up, which is the classical barrier to capture without light. Any error in HSE06's gap passes into these energies. This capture is at the level (+2/+1), 0.25 eV above the valence-band top and 0.39 eV below the conduction-band bottom. That isn't among the levels above, since the state at a charge of +1 misses being stable by 0.05 eV where it comes nearest. In that state, with one unpaired electron and 42% of the atoms' spin on one Ge and three S, it has 3 Cu at 2.40 Å, 1 Ge at 2.52 Å and 3 S at 2.61 to 2.67 Å. Stiff modes rule the phonons' mean energy, so the Huang–Rhys factor is a lower bound. By these energies so much of what the capture frees goes to phonons that it would hardly give light, so its peak and width are only for information. In our tests in GaN, this method's emission peaks were 0.15 to 0.9 eV too low.", "No run was made at a negative charge, since the search stops where PBEsol shows no level of the defect's own for more electrons, so such a state isn't ruled out. That near the valence-band top, and at so high a charge, (+2/0) may not lie in the gap at all, given the error of the correction for the cell's size. Not every starting structure settled in the search for a distortion that traps an electron at a charge of +2, so a lower state at a charge of +1 may have been missed.", "The level (+2/0) lies inside r²SCAN's own valence band, and would leave the gap if it moved with that edge to HSE06's. Each charge's spin was chosen at a k-point that splits degenerate levels, and in PBEsol unless another came close there, so a higher one may be the true one. Only its likeliest places were calculated, so a lower one may have been missed. Only the nearest neighbours are listed, so longer bonds may be left out.", "Another form of this crystal is 2 meV per atom lower, so this one may be unstable to a distortion that this supercell can't hold."]}, "run_times": {"this_property": ["Our DFT code, r²SCAN single point (6 atoms, 72 k-points): 6 s on 4 vCPUs (AMD EPYC).", "Our DFT code, HSE06 single point with band energies, 2 runs (6 atoms, 135 k-points): 45 s (bands at 2 k-points) and 61 s (bands at 4 k-points) on 16 vCPUs (AMD EPYC).", "Our DFT code, HSE06 single point (6 atoms, 135 k-points): 24 s on 16 vCPUs (AMD EPYC).", "Our DFT code, r²SCAN single point with band energies (6 atoms, 243 k-points, bands at 4 k-points): 8 s on 4 vCPUs (AMD EPYC).", "Our DFT code, r²SCAN DFPT permittivity and Born charges with their ground state, stopped by an error (6 atoms, 72 k-points): 63 s on 16 vCPUs (AMD EPYC).", "Our DFT code, HSE06 DFPT permittivity and Born charges with their ground state (6 atoms, 72 k-points): 11 min on 16 vCPUs (AMD EPYC).", "Our DFT code, r²SCAN DFPT Γ-point phonons with their ground state (6 atoms, 72 k-points): 5.8 min on 4 vCPUs (AMD EPYC).", "pydefect, finite-size charge corrections, 17 runs: 2 to 3 s each on 4 vCPUs, summing to 35 s.", "Its runs, timed or not, include those on the perfect crystal, and any on an element, but not those behind its hull of competing phases."]}}